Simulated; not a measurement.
{"formula": "CaF2", "space_group": "Fm-3m", "property": "elastic stiffness", "method": {"name": "r²SCAN, from the stresses under strains of about 1% with the atoms relaxed, at 0 K", "program": "dft", "known_error": "In our tests of r²SCAN on semiconductors and insulators without moments, the bulk modulus was typically 6% from the measured one (167 crystals), and the shear modulus 4%, mostly too high (57)."}, "notes": ["The constants are the independent ones, in Voigt's notation.", "The first three moduli are a polycrystal's, as Hill's means of Reuss's and Voigt's bounds, and they give the sound speeds and the Debye temperature. The hydrostatic bulk modulus is a single crystal's, in the limit of zero pressure. The minimum conductivity is Cahill's estimate of what vibrations alone would carry in the same solid fully disordered, at high temperature, and isn't the crystal's.", "An elastically stable crystal can still have unstable vibrations.", "The remaining notes are on the crystal's structure and ground state.", "The gap of a halide in r²SCAN is typically 25 to 35% too narrow, by our tests."], "caution": "The crystal's structure or ground state is in some doubt; see the notes after the results.", "values": {"bulk_modulus_GPa": 89.7, "shear_modulus_GPa": 44.3, "young_modulus_GPa": 114, "poisson_ratio": 0.29, "elastically_stable": true, "elastic_constants_GPa": {"C11": 172, "C12": 48.6, "C44": 35.4}, "density_g_per_cm3": 3.22, "hydrostatic_bulk_modulus_GPa": 89.7, "bulk_modulus_bounds_GPa": [89.7, 89.7], "shear_modulus_bounds_GPa": [42.6, 45.9], "universal_anisotropy_index": 0.38, "bulk_over_shear_modulus": 2.03, "young_moduli_along_x_y_z_GPa": [150, 150, 150], "linear_compressibilities_along_x_y_z_per_TPa": [3.72, 3.72, 3.72], "longitudinal_sound_speed_km_per_s": 6.79, "transverse_sound_speed_km_per_s": 3.71, "mean_sound_speed_km_per_s": 4.13, "debye_temperature_K": 518, "minimum_lattice_thermal_conductivity_W_per_m_K": 1.4}, "measured": ["The measured bulk modulus is 84.5 GPa, at 298 K, by ultrasonic pulse superposition, on a single crystal (Jones, thesis, 1976).", "The measured isotropic shear modulus is 42.7 GPa, at 298 K, by ultrasonic pulse superposition, on a single crystal (Jones, thesis, 1976).", "The measured isotropic Young's modulus is 110 GPa (quoted by Sanghera et al., Materials, 2012).", "The measured hardness is 1.87 GPa, a Vickers hardness, under a 50 g load, by indentation, on a single crystal (Newberg et al., NTIS Report AD-A023 460, 1976).", "The measured Debye temperature is 514 K, from the elastic constants, on a single crystal (Huffman and Norwood, Physical Review, 1960).", "The measured elastic constants are C₁₁ = 165.1 GPa and C₄₄ = 33.8 GPa, at 298 K, by ultrasonic pulse superposition, on a single crystal (Jones, thesis, 1976).", "The measured elastic constant C₁₂ is 44.5 GPa, at room temperature, on a single crystal (quoted by Yousefpour and Bhattacharya, arXiv:2612.09144, 2026).", "Crystals usually soften as they warm, so a modulus that is measured at room temperature tends to lie below the true one at 0 K.", "A hardness depends on the load, and on the sample's defects and grain size.", "Measured: C11 164.2 GPa (single crystal, 298 K).", "Measured: C11 164.4 GPa (single crystal, 293 K, ultrasonic).", "Measured: C11 163.57 GPa (single crystal).", "Measured: C12 44.62 GPa (single crystal, 295.5 K).", "Measured: C12 47 GPa (single crystal, 298 K).", "Measured: C12 46 GPa (293 K).", "Measured: C44 33.92 GPa (single crystal).", "Measured: C44 32.51 GPa (300 K, ultrasonic pulse-echo).", "Measured: Debye temperature 470 K (calorimetric, fit at T near theta/2).", "Measured: Debye temperature 474 K (from Debye-type fit to thermal expansion).", "Measured: Debye temperature 470 K (calorimetric, Debye fit near T = 0.3 theta).", "Measured: Poisson's ratio 0.29 (cubic, polycrystal, 293 K).", "Measured: Poisson's ratio 0.28 (polycrystal, hot forged).", "Measured: Poisson's ratio 0.28 (single crystal, typical value).", "Measured: Young's modulus 114 GPa (single crystal).", "Measured: Young's modulus 98.6 GPa (298 K, Irtran 3).", "Measured: Young's modulus 111 GPa (polycrystal, coarse-grained).", "Measured: bulk modulus 86 GPa (fluorite, equation of state).", "Measured: bulk modulus 84.1 GPa (single crystal, 298 K, from single-crystal elastic constants).", "Measured: bulk modulus 86 GPa (from single-crystal elastic constants).", "Measured: density 3.18 g/cm³ (cubic, 293 K).", "Measured: density 3.2 g/cm³ (fluorite, specific gravity).", "Measured: longitudinal speed of sound 6.68 km/s (fluorite, isotropic polycrystal average).", "Measured: longitudinal speed of sound 6.679 km/s (295.5 K, Hill average of single-crystal constants).", "Measured: longitudinal speed of sound 6.674 km/s (fluorite, 295.5 K, Hill average of single-crystal constants, pulse ultrasonic).", "Measured: shear modulus 42 GPa (cubic, 293 K, polycrystal average from single-crystal data).", "Measured: shear modulus 40.9 GPa (polycrystal).", "Measured: shear modulus 42.5 GPa (fluorite).", "Measured: transverse speed of sound 3.62 km/s (fluorite, isotropic polycrystal average).", "Measured: transverse speed of sound 3.62 km/s (fluorite).", "Measured: transverse speed of sound 3.665 km/s (fluorite, 295.5 K, Hill average of single-crystal constants, pulse ultrasonic)."], "structure": {"cell": {"a": 5.439}, "sites": [["Ca", "4a", 0, 0, 0], ["F", "8c", 0.25, 0.25, 0.25]], "relaxed_in": "r²SCAN", "starting_structure": "a measured one from the Crystallography Open Database"}, "ground_state": {"method": "r²SCAN", "program": "dft", "energy_above_hull_meV_per_atom": 0, "magnetic_order": "none"}, "notes_on_the_results": {"notes": ["The remaining notes are on the crystal's structure and ground state.", "Only estimates put some other structures of this formula higher, so one may still be lower. They rest partly on a stored DFT result in the DFT code's r²SCAN+rVV10, shifted by a fit to the scale of the DFT code's r²SCAN, and partly on a structure that a learned potential relaxed, and DFT didn't."]}, "run_times": {"this_property": ["r²SCAN relaxation in a fixed cell for the elastic constants, 2 runs (3 atoms, 432 k-points, 3 steps): 3 s each on 4 vCPUs (AMD EPYC 9R45)."]}}